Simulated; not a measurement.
{"formula": "CsRb2PdF5", "space_group": "P4/mbm", "property": "lattice thermal conductivity", "of": {"temperature_K": 600}, "method": {"name": "the phonons' Boltzmann equation with three-phonon, four-phonon and isotope scattering, and wave-like tunnelling between branches, on forces from r²SCAN", "program": "The DFT code, phono3py 4.13 and FourPhonon 1.3, with our own scripts for the force constants", "known_error": "In our tests near 300 K, some in PBEsol, crystals that were too anharmonic for this method or had imaginary modes came out at 0.3 to 4 times the measured value."}, "notes": ["The crystal is taken as perfectly ordered, and any mixing of its elements on one kind of site, as in a solid solution, would usually lower the conductivity, and greatly if their masses differ widely.", "An element's sites are numbered in the order in which the structure lists them.", "Wavevectors q are in the reciprocal axes of the conventional cell.", "The remaining notes are on the crystal's structure and ground state.", "In our tests on compounds of Rh, Ir, Pd, Pt or Au with oxygen or a halogen, the gap in r²SCAN was typically 30 to 50% narrower than HSE06's, which may itself be too wide."], "caution": "Some of these results are doubtful; see the notes after them.", "values": {"conductivity_W_per_m_K": null}, "structure": {"cell": {"a": 7.552, "c": 6.399}, "sites": [["Cs", "2a", 0, 0, 0], ["Rb", "4h", 0.1749, 0.6749, 0.5], ["Pd", "2d", 0, 0.5, 0], ["F", "2b", 0, 0, 0.5], ["F", "8k", 0.3697, 0.8697, 0.2163]], "relaxed_in": "r²SCAN", "starting_structure": "a calculated one from the Materials Project"}, "ground_state": {"method": "r²SCAN", "program": "dft", "energy_above_hull_meV_per_atom": 0, "magnetic_order": "none"}, "notes_on_the_results": {"notes": ["The conductivity isn't settled, since in displacements as large as thermal motion's at 600 K the cubic forces are 37.3% of the harmonic ones, and we trust force constants of the lattice at rest only up to 30%. The fitted force constants give no imaginary phonon.", "Its phonons' widths are on average 38.6% of their frequencies, counting none as over 100%, where we trust this perturbation theory only up to 8%. Without four-phonon scattering, whose calculated rates are unsure once they are so high, the mean width would be 13.0%. The solution itself came to 0.34 W/(m K), as a mean over directions. That and the figures below may be far off, and count as no values. In our tests, crystals that were too anharmonic mostly came out at 0.4 to 0.9 times their measured conductivities, but CuI at 4 times. The force constants were fitted to the forces in 66 randomly displaced supercells, with Born charges found by perturbation theory with r²SCAN.", "By direction, the solution came to 0.31 W/(m K) in the plane of a and b, and 0.41 along c.", "The heat capacity is 1.99 MJ/(m³ K). In displacements as large as classical thermal motion's, the cubic forces are 37% of the harmonic ones. The strongest bonds set that figure, which says little of a loosely held atom. Over all the modes, most of which carry little heat, the phonons' widths are on average 38.6% of their frequencies, and would be 13.0% without four-phonon scattering. Four-phonon collisions make 42% of the scattering of those that carry the heat.", "Half of the heat is carried by phonons below 29 cm⁻¹, and nine tenths below 176, in a spectrum that reaches 564 and whose widest gap runs from 252 to 473. Half is carried by free paths of over 1.5 nm, in modes that hold 0.85% of the heat capacity. Half is carried by phonons that are faster than 1.6 km/s, and half by those that live longer than 0.79 ps. These medians follow whichever modes still carry the heat, so more scattering can raise them.", "By frequency, in steps of 25 cm⁻¹ from zero, the shares of the heat are 40, 25, 13, 5, 5, 3, 0, 2, 1 and 3%, with 3% above 250. By branch, counted from the lowest at each wavevector, the first 6 carry 21, 27, 15, 1, 1 and 1%, and the other 48 together 35%.", "These are the 8 modes with the largest shares of the heat on this mesh of 441 wavevectors, each with its number of equivalent wavevectors, its frequency, speed and lifetime, and their joint share: branch 3 at q = (1/7, 0, 0), ×4, 19 cm⁻¹, 3.0 km/s, 3.0 ps, 6.1%; branch 2 at q = (1/7, 0, 0), ×4, 12 cm⁻¹, 1.8 km/s, 6.7 ps, 5.2%; branch 2 at q = (1/7, 0, 1/9), ×8, 15 cm⁻¹, 1.8 km/s, 2.7 ps, 3.2%; branch 3 at q = (1/7, 1/7, 0), ×4, 27 cm⁻¹, 2.9 km/s, 1.8 ps, 3.0%; branch 3 at q = (1/7, 0, 1/9), ×8, 27 cm⁻¹, 3.0 km/s, 0.80 ps, 2.8%; branch 1 at q = (1/7, 0, 1/9), ×8, 14 cm⁻¹, 1.6 km/s, 2.9 ps, 2.7%; branch 1 at q = (1/7, 0, 0), ×4, 11 cm⁻¹, 1.7 km/s, 3.1 ps, 2.2%; branch 1 at q = (1/7, 1/7, 0), ×4, 15 cm⁻¹, 1.6 km/s, 3.5 ps, 1.9%. The modes nearest Γ also stand for the longer waves that the mesh misses, so their shares, and those of the lowest frequencies, depend on the mesh. The four-phonon rates are sampled at random, so the lifetime and share of a mode that is scattered mostly that way can be far off.", "It would be 34% higher without four-phonon scattering, the same with one isotope of each element, and the same by relaxation times. Tunnelling between modes gives 76% of it, or 0.26 W/(m K), which is left out of the shares of the heat above. Our own correction for the longest sound waves, which phono3py's mesh samples poorly, gives 3% of the conductivity. In grains of 100 nm, whose walls scatter every phonon, it is 0.34 W/(m K), or 100% as much. That includes 0.26 W/(m K) of tunnelling, which was calculated again with the walls' scattering added to the modes' widths. Of the heat in those grains, tunnelling aside, half is carried below 30 cm⁻¹ and nine tenths below 179, and the lowest three branches carry 61%. With tunnelling, the conductivity within such a grain is 0.31 W/(m K) along a, 0.31 along b and 0.41 along c. Tunnelling isn't calculated again for the mean values without four-phonon scattering and with one isotope of each element, but is held at 0.26 W/(m K).", "By the fitted force constants, the lowest optical mode at Γ is 38 cm⁻¹, moving the atoms mostly along c, with 89% of its kinetic energy on Cs and 11% on F (11% on F1); and the lowest mode of the waves that double the cell, at X, is 35 cm⁻¹, moving the atoms mostly along c, with 78% of its kinetic energy on Cs and 12% on Rb. Under 40 cm⁻¹ the fit can be off by tens of cm⁻¹, and can hide a weak instability. A mode can be low because its atoms are heavy, so these shares needn't show which atom is held most loosely.", "At 600 K its phonons are strongly damped. Heat then also shifts their frequencies, which is left out, and can change the value by a third or more.", "A separate calculation of its harmonic spectrum, by frozen waves, found no imaginary mode at its own wavevectors."]}, "run_times": {"this_property": ["Drawing of randomly displaced supercells: 2 s on 4 vCPUs (AMD EPYC).", "r²SCAN single point, 52 runs: from 10 s (90 atoms, 2 k-points) to 56 s (90 atoms, 2×2×2 k-mesh) on 16 vCPUs (AMD EPYC), summing to 16 min.", "r²SCAN single point, 18 runs: from 21 s to 44 s (both of those: 54 atoms, 4 k-points) on 4 vCPUs (AMD EPYC), summing to 8.9 min.", "r²SCAN DFPT permittivity and Born charges with their ground state (18 atoms, 48 k-points, further k-points of its own for the field's response): 22 s on 16 vCPUs (AMD EPYC).", "phono3py and FourPhonon, phonon Boltzmann transport with three-phonon scattering and randomly sampled four-phonon processes, after a fit of force constants to given forces (18 atoms, 441 three-phonon q-points): 3.0 min on 16 vCPUs (AMD EPYC).", "Together these used 5.7 vCPU-hours."]}}